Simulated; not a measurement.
{"formula": "Zr4CoGa12", "space_group": "Im-3m", "property": "relaxed structure and formation energy", "method": {"name": "r²SCAN", "program": "dft", "known_error": "On alloys and other crystals with few anions or none in our tests, it missed measured formation enthalpies by 0.05 eV per atom and volumes by 1.5% on average. Its competing phases and elements may have used any of our builds. Put on one zero, their energies agreed within 0.13 meV per atom in nine of ten, but about one magnetic run in fifty ended in another state."}, "notes": ["A learned potential took the relaxation's first steps, and DFT finished it. No distortion of lower symmetry was looked for, except any that an order of spins or orbitals brings, so the crystal may be unstable against one.", "The hull is built from a list of measured and predicted phases of these elements, in the same method. Most of those were relaxed by a learned potential and then loosely by DFT, which in a few left the potential's cell as it was.", "In our tests the cohesive energies of 22 transition metals missed by 0.4 eV per atom on average, and a compound carries its elements' errors in proportion.", "The states at the Fermi level are averaged over about 0.1 eV.", "A label such as Ga1 counts that element's sites, in the structure's order.", "The formation energy is relative to ω-Zr (lower in r²SCAN than its usual form), ferromagnetic fcc Co (lower in r²SCAN than its usual form) and α-Ga.", "Our list of phases has no other structure of this formula, so none was compared.", "r²SCAN puts the magnetic metals Cr, Fe and Co too low in energy beside many of their compounds, so one that has been made can seem unstable, most of all where that element is among its competing phases. In our tests, the formation energies of CoSb, Co₂P, Zr₂Co, HfCo₂, FeGe, FeSi and Cr₃Si lay about 0.1 to 0.2 eV per atom above measured ones, but those of Pt's alloys with Cr or Fe (CrPt₃, FePt, FePt₃ and Fe₃Pt) lay about as far below."], "structure": {"cell": {"a": 8.245}, "sites": [["Zr", "8c", 0.25, 0.25, 0.25], ["Co", "2a", 0, 0, 0], ["Ga", "12d", 0.25, 0, 0.5], ["Ga", "12e", 0.2847, 0, 0]], "relaxed_in": "r²SCAN", "before_relaxation": {"source": "a calculated one from the Alexandria database", "space_group": "Im-3m", "cell": {"a": 8.318}, "sites": [["Zr", "8c", 0.25, 0.25, 0.25], ["Co", "2a", 0, 0, 0], ["Ga", "12d", 0.25, 0, 0.5], ["Ga", "12e", 0.2837, 0, 0]]}}, "values": {"formation_energy_eV_per_atom": -0.444, "energy_above_hull_meV_per_atom": 75, "cohesive_energy_eV_per_atom": 4.06, "band_gap_eV": 0.0, "states_at_fermi_level_per_eV_per_atom": 0.38, "unenhanced_sommerfeld_coefficient_mJ_per_K2_per_mol_of_atoms": 0.9, "density_g_per_cm3": 7.47, "volume_Å3_per_atom": 16.49, "magnetic_order": "none", "dimensions_of_bonding": 3, "is_polar": false, "nearest_neighbours_Å": {"Co–Ga": 2.35, "Ga–Ga": 2.72, "Zr–Ga": 2.92}, "neighbours": {"Zr": "12 Ga (6 at 2.92 and 6 at 2.93 Å) [cuboctahedron]", "Co": "6 Ga at 2.35 Å [octahedron]", "Ga1": "8 Ga (4 at 2.72 and 4 at 2.92 Å) and 4 Zr at 2.92 Å [cuboctahedron]", "Ga2": "1 Co at 2.35 Å, 4 Ga at 2.72 Å and 4 Zr at 2.93 Å"}, "shortest_distances_of_other_pairs_Å": {"Zr–Co": 3.57}, "lowest_mixture_of_other_formulas": [{"formula": "ZrCoGa5", "space_group": "P4/mmm", "share_of_atoms": 0.412, "formation_energy_eV_per_atom": -0.412, "structure_is_from": "the Materials Project"}, {"formula": "ZrGa2", "space_group": "Imma", "share_of_atoms": 0.353, "formation_energy_eV_per_atom": -0.642, "structure_is_from": "our own calculations"}, {"formula": "ZrGa3", "space_group": "I4/mmm", "share_of_atoms": 0.235, "formation_energy_eV_per_atom": -0.521, "structure_is_from": "the Materials Project"}], "energy_above_that_mixture_meV_per_atom": 75}, "notes_on_the_results": {"notes": ["The ZrGa₂ in the mixture lies 26 meV per atom below a measured form, which is in space group Cmmm (COD 1522709).", "No lower state came from starting with parallel or opposed spins."]}, "run_times": {"relaxation_and_ground_state": ["The learned potential PET-OMat, first guess at the structure, which DFT may not use (17 atoms): 9 s on 4 vCPUs (Intel Xeon).", "r²SCAN single point, 6 runs (17 atoms): from 6 s (5×5×5 k-mesh, light settings) to 18 s (32 k-points, spin-polarised) on 4 vCPUs, summing to 72 s.", "r²SCAN single point, 3 runs: from 10 s (17 atoms, 10×10×10 k-mesh) to 39 s (34 atoms, 108 k-points, spin-polarised, light settings) on 16 vCPUs, summing to 62 s.", "r²SCAN relaxation (17 atoms, 6×6×6 k-mesh, 5 steps): 7 s on 16 vCPUs (Intel Xeon).", "r²SCAN single point with band energies (17 atoms, 6×6×6 k-mesh, bands at 47 k-points): 9 s on 16 vCPUs (Intel Xeon).", "Together these used 26 vCPU-minutes."]}}